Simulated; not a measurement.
{"formula": "Ba2HoNbO6", "space_group": "Fm-3m", "property": "Seebeck coefficient against doping and temperature", "of": {"carriers": "electrons"}, "method": {"name": "Boltzmann equation at a constant relaxation time, on r²SCAN's bands with spin–orbit coupling", "program": "VASP 6.6.1 and BoltzTraP2 26.3.1", "known_error": "In our only tests with gaps over 1 eV in r²SCAN, on three oxides and TiCoSb, whose gaps reach 2.2 eV, it fell short of all 14 measured coefficients, typically by a third."}, "notes": ["The bands are VASP's, with its own PAW files, since our DFT code can't give spin–orbit coupling with the PAW files that we made to hold 4f in the core. So their gap without the coupling can differ from the ground state's.", "BoltzTraP2 interpolated the bands from 95 k-points that symmetry leaves distinct, and misses further points near the edges by about 1 meV.", "Each mass is that of one parabolic band with as many electrons and the same conductivity or Seebeck coefficient.", "While one sign of carrier conducts, the coefficient depends on how the relaxation time changes with energy, and not on its length. The second set of values has scattering in proportion to the density of states, which in doped crystals missed measurements by more, nearly always falling short, and sometimes had the wrong sign.", "Doping only moves the Fermi level in the static crystal's bands, which is crude at 10²¹ per cm³. Phonon drag and polarons are left out, and whether the crystal can be so doped or so heated isn't calculated.", "The remaining notes are on the crystal's structure and ground state.", "Ho is calculated as trivalent, with its 4f electrons held in the core, so their moment and levels are left out. Its PAW file is pslibrary's, regenerated with an added f projector that was set by agreement with VASP.", "The gap in r²SCAN is usually too narrow, but the 4f levels that are left out, above all Pr's and Tb's, can really lie inside a wide gap, and make the real one narrower still."], "caution": "Some of these results are doubtful; see the notes after them.", "structure": {"cell": {"a": 8.439}, "sites": [["Ba", "8c", 0.25, 0.25, 0.25], ["Ho", "4a", 0, 0, 0], ["Nb", "4b", 0.5, 0.5, 0.5], ["O", "24e", 0.2635, 0, 0]], "relaxed_in": "r²SCAN", "starting_structure": "a calculated one from the Materials Project"}, "values": {"net_doping_per_cm3": [1e+18, 1e+19, 1e+20, 1e+21], "seebeck_coefficient_microvolt_per_K": {"300 K": [-666, -468, -273, -92], "600 K": [-736, -538, -340, -146], "900 K": [-773, -575, -376, -180]}, "seebeck_coefficient_with_scattering_by_density_of_states_microvolt_per_K": {"300 K": [-588, -393, -218, -82], "600 K": [-705, -507, -313, -133], "900 K": [-752, -553, -356, -165]}, "conductivity_over_relaxation_time_1e18_per_ohm_m_s": {"300 K": [0.035, 0.35, 3.5, 34], "600 K": [0.034, 0.34, 3.4, 33], "900 K": [0.032, 0.32, 3.2, 31]}, "fermi_level_above_the_conduction_band_bottom_eV": {"300 K": [-0.12, -0.06, 0.0, 0.1], "600 K": [-0.31, -0.19, -0.07, 0.08], "900 K": [-0.51, -0.33, -0.15, 0.06]}, "conductivity_mass_in_electron_masses": {"300 K": [0.81, 0.81, 0.81, 0.83], "600 K": [0.83, 0.83, 0.84, 0.86], "900 K": [0.87, 0.87, 0.87, 0.9]}, "seebeck_mass_in_electron_masses": {"300 K": [3.8, 3.8, 3.8, 3.2], "600 K": [3.3, 3.3, 3.2, 2.9], "900 K": [2.9, 2.9, 2.9, 2.7]}, "highest_power_factor_over_relaxation_time_1e10_W_per_m_K2_s": {"300 K": 36, "600 K": 71, "900 K": 100}, "doping_at_that_power_factor_per_cm3": {"300 K": 4e+20, "600 K": 8e+20, "900 K": 1e+21}, "seebeck_coefficient_at_that_power_factor_microvolt_per_K": {"300 K": -158, "600 K": -168, "900 K": -180}, "gap_of_these_bands_eV": 3.48}, "ground_state": {"method": "r²SCAN", "program": "our DFT code", "energy_above_hull_meV_per_atom": 0, "magnetic_order_without_4f_moments": "none"}, "notes_on_the_results": {"notes": ["The bands have a gap of 3.48 eV, against a gap of 3.52 eV without spin–orbit coupling. The 4f electrons of Ho are held in the core. That leaves out their moments, which would scatter the carriers, and their levels, which may lie in the gap and trap them.", "Within 0.3 eV of their bottom, the conduction bands have minima at Γ (one valley, shared by 2 bands) and at Γ (one valley, 0.10 eV higher).", "The highest power factor is sought among the dopings of 10¹⁷ to 10²¹ per cm³ that give the coefficient the carriers' own sign, and leave the Fermi level within 0.5 eV of the gap. At 900 K it is still rising at one of those limits."]}, "run_times": {"this_property": ["VASP, r²SCAN single point, 2 runs (10 atoms): 42 s (3×3×3 k-mesh, light settings) and 87 s (5×5×5 k-mesh) on 4 vCPUs (AMD EPYC).", "VASP, r²SCAN single point with band energies (10 atoms, 4×4×4 k-mesh, bands at 34 k-points): 4.3 min on 4 vCPUs (AMD EPYC).", "VASP, r²SCAN+SOC single point with band energies, 3 runs (10 atoms, 4×4×4 k-mesh): from 17 min (bands at 20 k-points) to 28 min (bands at 59 k-points) on 4 vCPUs (AMD EPYC), summing to 64 min.", "BoltzTraP2, band interpolation and Boltzmann transport (10 atoms, 12 bands, 95 irreducible k-points): 7 s on 4 vCPUs (AMD EPYC).", "BoltzTraP2, band interpolation and search for valleys (10 atoms, 12 bands, 95 irreducible k-points): 4 s on 4 vCPUs (AMD EPYC).", "Together these used 4.7 vCPU-hours."]}}